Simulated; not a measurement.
{"formula": "MgCuP", "space_group": "Pnma", "property": "shifts of the vibrations at Γ with pressure", "method": {"name": "harmonic modes at Γ, from force constants by perturbation theory in r²SCAN, in cells with 1% less and more volume, with the shape and atoms relaxed", "program": "The DFT code, with our own scripts for the modes and their slopes", "known_error": "In our tests on 14 insulators without moments, half of 62 measured slopes, all under 10 cm⁻¹ per GPa, were met within 0.4, and nine in ten within 1.1."}, "notes": ["A Grüneisen parameter is −d ln ν/d ln V, and a slope is that times the frequency over the bulk modulus, both at zero pressure and 0 K.", "In our tests, two codes' Grüneisen parameters differed by up to 0.15 for lines above 170 cm⁻¹, and mostly by up to 0.4 for those from 90 to 150, and none under 90 was compared. For a line near 90 cm⁻¹ that pressure softens fast, they were −5.9 and −4.4.", "Polar modes are taken at their transverse frequencies."], "caution": "The crystal's structure or ground state is in some doubt; see the notes after the results.", "structure": {"cell": {"a": 6.494, "b": 3.824, "c": 7.089}, "sites": [["Mg", "4c", 0.0311, 0.25, 0.1802], ["Cu", "4c", 0.1253, 0.25, 0.5615], ["P", "4c", 0.2537, 0.25, 0.8785]], "relaxed_in": "r²SCAN", "starting_structure": "a calculated one from the Materials Project"}, "values": {"highest_mode_slope_cm-1_per_GPa": 4.7, "highest_mode_gruneisen_parameter": 1.4, "least_gruneisen_parameter_of_modes_from_50_cm-1": 1.09, "modes": [{"frequency_cm-1": 73, "symmetry": "Au", "allowed_in": "neither Raman nor infrared", "gruneisen_parameter": 3.4, "slope_cm-1_per_GPa": 2.4, "kinetic_energy_and_motion": "Cu 93%"}, {"frequency_cm-1": 98, "symmetry": "B1u", "allowed_in": "infrared", "gruneisen_parameter": 2.1, "slope_cm-1_per_GPa": 2.0, "kinetic_energy_and_motion": "Cu 96%"}, {"frequency_cm-1": 107, "symmetry": "Ag", "allowed_in": "Raman", "gruneisen_parameter": 2.5, "slope_cm-1_per_GPa": 2.7, "kinetic_energy_and_motion": "Cu 93%"}, {"frequency_cm-1": 109, "symmetry": "B2g", "allowed_in": "Raman", "gruneisen_parameter": 2.7, "slope_cm-1_per_GPa": 2.9, "kinetic_energy_and_motion": "Cu 96%"}, {"frequency_cm-1": 110, "symmetry": "B3u", "allowed_in": "infrared", "gruneisen_parameter": 3.0, "slope_cm-1_per_GPa": 3.3, "kinetic_energy_and_motion": "Cu 83%"}, {"frequency_cm-1": 114, "symmetry": "B3g", "allowed_in": "Raman", "gruneisen_parameter": 1.9, "slope_cm-1_per_GPa": 2.1, "kinetic_energy_and_motion": "Cu 84%"}, {"frequency_cm-1": 115, "symmetry": "B1g", "allowed_in": "Raman", "gruneisen_parameter": 2.1, "slope_cm-1_per_GPa": 2.4, "kinetic_energy_and_motion": "Cu 93%"}, {"frequency_cm-1": 118, "symmetry": "Ag", "allowed_in": "Raman", "gruneisen_parameter": 1.4, "slope_cm-1_per_GPa": 1.6, "kinetic_energy_and_motion": "Cu 79%"}, {"frequency_cm-1": 135, "symmetry": "B3u", "allowed_in": "infrared", "gruneisen_parameter": 2.5, "slope_cm-1_per_GPa": 3.3, "kinetic_energy_and_motion": "Mg 44%, Cu 43%"}, {"frequency_cm-1": 138, "symmetry": "B2g", "allowed_in": "Raman", "gruneisen_parameter": 2.5, "slope_cm-1_per_GPa": 3.5, "kinetic_energy_and_motion": "Cu 96%"}, {"frequency_cm-1": 152, "symmetry": "B2u", "allowed_in": "infrared", "gruneisen_parameter": 3.0, "slope_cm-1_per_GPa": 4.4, "kinetic_energy_and_motion": "Cu 45%, Mg 37%, P 18%; stretches Cu–P"}, {"frequency_cm-1": 164, "symmetry": "B1g", "allowed_in": "Raman", "gruneisen_parameter": 1.9, "slope_cm-1_per_GPa": 3.1, "kinetic_energy_and_motion": "Mg 71%, P 27%"}, {"frequency_cm-1": 175, "symmetry": "Ag", "allowed_in": "Raman", "gruneisen_parameter": 2.41, "slope_cm-1_per_GPa": 4.2, "kinetic_energy_and_motion": "Mg 88%"}, {"frequency_cm-1": 181, "symmetry": "Au", "allowed_in": "neither Raman nor infrared", "gruneisen_parameter": 2.5, "slope_cm-1_per_GPa": 4.5, "kinetic_energy_and_motion": "Mg 93%"}, {"frequency_cm-1": 190, "symmetry": "B1u", "allowed_in": "infrared", "gruneisen_parameter": 1.98, "slope_cm-1_per_GPa": 3.7, "kinetic_energy_and_motion": "Cu 38%, Mg 34%, P 28%"}, {"frequency_cm-1": 204, "symmetry": "Ag", "allowed_in": "Raman", "gruneisen_parameter": 1.47, "slope_cm-1_per_GPa": 3.0, "kinetic_energy_and_motion": "P 47%, Mg 39%"}, {"frequency_cm-1": 218, "symmetry": "B3g", "allowed_in": "Raman", "gruneisen_parameter": 2.08, "slope_cm-1_per_GPa": 4.5, "kinetic_energy_and_motion": "Mg 98%"}, {"frequency_cm-1": 219, "symmetry": "B2g", "allowed_in": "Raman", "gruneisen_parameter": 1.55, "slope_cm-1_per_GPa": 3.4, "kinetic_energy_and_motion": "Mg 76%, P 21%"}, {"frequency_cm-1": 227, "symmetry": "B3u", "allowed_in": "infrared", "gruneisen_parameter": 1.82, "slope_cm-1_per_GPa": 4.1, "kinetic_energy_and_motion": "Mg 75%"}, {"frequency_cm-1": 227, "symmetry": "Au", "allowed_in": "neither Raman nor infrared", "gruneisen_parameter": 2.99, "slope_cm-1_per_GPa": 6.7, "kinetic_energy_and_motion": "P 86%; stretches Cu–P"}, {"frequency_cm-1": 240, "symmetry": "B3g", "allowed_in": "Raman", "gruneisen_parameter": 2.71, "slope_cm-1_per_GPa": 6.4, "kinetic_energy_and_motion": "P 86%; stretches Cu–P"}, {"frequency_cm-1": 253, "symmetry": "B2u", "allowed_in": "infrared", "gruneisen_parameter": 2.82, "slope_cm-1_per_GPa": 7.0, "kinetic_energy_and_motion": "P 56%, Mg 43%"}, {"frequency_cm-1": 263, "symmetry": "B3u", "allowed_in": "infrared", "gruneisen_parameter": 2.26, "slope_cm-1_per_GPa": 5.9, "kinetic_energy_and_motion": "P 64%, Mg 32%; stretches Cu–P"}, {"frequency_cm-1": 267, "symmetry": "B1u", "allowed_in": "infrared", "gruneisen_parameter": 1.68, "slope_cm-1_per_GPa": 4.4, "kinetic_energy_and_motion": "Mg 73%, P 25%"}, {"frequency_cm-1": 271, "symmetry": "B1u", "allowed_in": "infrared", "gruneisen_parameter": 1.97, "slope_cm-1_per_GPa": 5.3, "kinetic_energy_and_motion": "P 77%; stretches Cu–P"}, {"frequency_cm-1": 292, "symmetry": "B1g", "allowed_in": "Raman", "gruneisen_parameter": 2.45, "slope_cm-1_per_GPa": 7.1, "kinetic_energy_and_motion": "P 66%, Mg 29%; stretches Cu–P"}, {"frequency_cm-1": 301, "symmetry": "Ag", "allowed_in": "Raman", "gruneisen_parameter": 1.95, "slope_cm-1_per_GPa": 5.8, "kinetic_energy_and_motion": "P 86%; stretches Cu–P"}, {"frequency_cm-1": 303, "symmetry": "B2g", "allowed_in": "Raman", "gruneisen_parameter": 1.09, "slope_cm-1_per_GPa": 3.3, "kinetic_energy_and_motion": "Mg 88%"}, {"frequency_cm-1": 316, "symmetry": "Ag", "allowed_in": "Raman", "gruneisen_parameter": 1.7, "slope_cm-1_per_GPa": 5.3, "kinetic_energy_and_motion": "Mg 56%, P 43%"}, {"frequency_cm-1": 319, "symmetry": "B2g", "allowed_in": "Raman", "gruneisen_parameter": 1.27, "slope_cm-1_per_GPa": 4.0, "kinetic_energy_and_motion": "P 85%"}, {"frequency_cm-1": 335, "symmetry": "B2g", "allowed_in": "Raman", "gruneisen_parameter": 1.79, "slope_cm-1_per_GPa": 5.9, "kinetic_energy_and_motion": "P 81%, Mg 18%; stretches Cu–P"}, {"frequency_cm-1": 335, "symmetry": "B3u", "allowed_in": "infrared", "gruneisen_parameter": 1.48, "slope_cm-1_per_GPa": 4.9, "kinetic_energy_and_motion": "P 81%, Mg 18%; stretches Cu–P"}, {"frequency_cm-1": 337, "symmetry": "B1u", "allowed_in": "infrared", "gruneisen_parameter": 1.4, "slope_cm-1_per_GPa": 4.7, "kinetic_energy_and_motion": "Mg 58%, P 42%"}], "bulk_modulus_GPa": 101, "percent_change_of_axes_for_1_percent_of_volume": {"a": 0.35, "b": 0.33, "c": 0.31}}, "ground_state": {"method": "r²SCAN", "program": "dft", "energy_above_hull_meV_per_atom": 0, "magnetic_order": "none"}, "notes_on_the_results": {"notes": ["A separate calculation of its harmonic spectrum, by frozen waves, found no imaginary mode at its own wavevectors.", "The remaining notes are on the crystal's structure and ground state.", "In r²SCAN, a gap as narrow as this crystal's is often half the real one, or less."]}, "run_times": {"this_property": ["r²SCAN relaxation in a fixed cell, 6 runs (12 atoms, 224 k-points): from 6 s (2 steps) to 15 s (5 steps) on 16 vCPUs (AMD EPYC), summing to 62 s.", "r²SCAN DFPT Γ-point phonons with their ground state, 3 runs (12 atoms, 128 k-points): 28 to 31 s each on 16 vCPUs (AMD EPYC), summing to 89 s.", "Together these used 40 vCPU-minutes."]}}